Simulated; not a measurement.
{"formula": "KPu2F6", "space_group": "I4/mmm", "property": "magnetic ground state among collinear orders", "method": {"name": "r²SCAN", "program": "dft", "known_error": "On compounds of Ce, Yb and the actinides in our tests, it told rightly whether a magnet has a net moment or is an antiferromagnet in 29 of 41, and gave moments to 30 of 43 that have no magnetic order."}, "notes": ["The moments are spins alone, and a site's is that within a sphere whose radius is about 0.4 of its atom's shortest bond.", "The values with spin–orbit coupling rest on a further run, with no atom moved and the spins started along c. All the others leave it out. A small change in an actinide's spin doesn't show that the coupling matters little.", "A partly filled 5f shell has several states in r²SCAN, and a calculation can end in one that is up to 0.1 eV per atom above the lowest, with another gap and another ranking of the magnetic orders. In our tests, r²SCAN's volumes for metals with moments on plutonium ran from 6% too small to 10% too large.", "The moments on plutonium are the spins alone, without the orbital moment, which opposes the spin and is usually as large or larger. The real moments on plutonium, and their order, may be quite different, and in many such metals they vanish. With five 5f electrons plutonium's real moment is about 1 μB at most, and with six it is zero, so a larger spin here doesn't mean a larger real moment.", "DFT can miss strong correlation in the 5f bands of plutonium, so the real states at the Fermi level may be quite different.", "Without a U, r²SCAN can turn an insulating oxide or halide with moments into a metal.", "r²SCAN can give a metal moments that are too large, or that the real one lacks, and can choose the wrong order."], "caution": "Some of these results are doubtful; see the notes after them.", "values": {"magnetic_order": "antiferromagnetic", "kind_of_order_is_decided_in_this_method": false, "net_moment_μB_per_formula_unit": 0.0, "site_moments_μB": {"Pu": [4.81, -4.81]}, "with_spin_orbit": {"sizes_of_spin_moments_μB": {"Pu": 4.65}}, "without_it_on_the_same_k_points": {"sizes_of_spin_moments_μB": {"Pu": 4.81}}, "list_of_orders": [{"order": "the ground state's order (spins opposed in none of the Pu–Pu pairs at 4.05 Å, none at 4.12 Å, all at 4.24 Å and all at 5.97 Å)", "energy_meV_per_magnetic_atom": -0.8}, {"order": "spins opposed in none of the Pu–Pu pairs at 4.05 Å, all at 4.12 Å, half at 4.24 Å and none at 5.97 Å", "energy_meV_per_magnetic_atom": -0.2}, {"order": "spins opposed in none of the Pu–Pu pairs at 4.05 Å, none at 4.12 Å, none at 4.24 Å and all at 5.97 Å", "energy_meV_per_magnetic_atom": 0.0}, {"order": "parallel spins", "energy_meV_per_magnetic_atom": 0}, {"order": "spins opposed in all of the Pu–Pu pairs at 4.05 Å, none at 4.12 Å, half at 4.24 Å and none at 5.97 Å", "energy_meV_per_magnetic_atom": 13.8}]}, "structure": {"cell": {"a": 4.084, "c": 18.155}, "sites": [["K", "2a", 0, 0, 0], ["Pu", "4e", 0, 0, 0.3356], ["F", "4d", 0, 0.5, 0.25], ["F", "8g", 0, 0.5, 0.096]], "relaxed_in": "r²SCAN", "starting_structure": "a calculated one from the Alexandria database"}, "ground_state": {"method": "r²SCAN", "program": "dft", "energy_above_hull_meV_per_atom": 8}, "notes_on_the_results": {"notes": ["By their coarse meshes of k-points, the list's energies can be several meV off.", "The magnetic order is undecided, since the lowest states are too close to rank with confidence. One of them has a net moment of 11.0 μB per formula unit, and the values are for another. Spins are parallel out to 4.08 Å, and opposed in all of the Pu–Pu pairs at 4.24 Å and in none at 5.77 Å. The spins form alternating (001) layers, 3.1 to 6.0 Å apart.", "This is the lowest state found from 18 collinear starts. The list's distances and energies, per Pu, are from rougher runs with fewer k-points, on one structure close to the final one. With the two compared states relaxed and with the full k-points, this state lies 0.8 meV per Pu below parallel spins. The list leaves out further states, from +56 up.", "The starting structure's symmetry leaves electrons in a partly filled degenerate level, so strains that split it were tried too, and led to this state. Parallel spins weren't found with the same distortion, so the small difference between the two may hold more than a coupling of the spins.", "Spin–orbit coupling, which the search of orders leaves out, splits an f shell's levels by itself, so the real crystal may gain nothing by distorting.", "A distortion to a lower symmetry strains the crystal by up to 0.8% and shifts atoms by up to 0.02 Å, which is averaged out in the structure that is given. Before that averaging, Pu has 8 F (4 at 2.39, 2 at 2.54 and 2 at 2.59 Å).", "Spin–orbit coupling takes the ground state's density of states at the Fermi level from 0.69 to 0.88 per eV per atom. So large a change may come from a sharp peak, and is then unreliable."]}}